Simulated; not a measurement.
{"formula": "Ni6SbSe2", "space_group": "I4mm", "property": "magnetic ground state among collinear orders", "method": {"name": "r²SCAN", "program": "dft", "known_error": "On metals of V to Ni other than oxides and halides in our tests, it told rightly whether a magnet has a net moment or is an antiferromagnet in 82 of 96, made strong magnets' net moments 14% too large on average, and gave moments to 13 of 22 that have no magnetic order. Its competing phases and elements may have used any of our builds. Put on one zero, their energies agreed within 0.13 meV per atom in nine of ten, but about one magnetic run in fifty ended in another state."}, "notes": ["The moments are spins alone, and a site's is that within a sphere whose radius is about 0.4 of its atom's shortest bond.", "A label such as Ni2 counts that element's sites, in the structure's order.", "The values with spin–orbit coupling rest on a further run, with no atom moved and the spins started along c. All the others leave it out.", "The polarisation is averaged over about 0.1 eV.", "Moments that are too large can reverse the polarisation's sign, as they do in iron.", "In our tests r²SCAN made most magnetic metals' net moments too large, a few by over half. A weak moment can be several times too large, and even a large one may not be real."], "caution": "Some of these results are doubtful; see the notes after them.", "values": {"magnetic_order": "ferromagnetic", "kind_of_order_is_decided_in_this_method": false, "net_moment_μB_per_formula_unit": 0.87, "magnetisation_T": 0.081, "site_moments_μB": {"Ni2": 0.07, "Ni3": 0.34, "Ni4": 0.04, "Se1": 0.05}, "spin_polarisation_at_fermi_level_percent": 16, "with_spin_orbit": {"sizes_of_spin_moments_μB": {"Ni": {"from": 0.01, "to": 0.32}}, "net_spin_moment_μB_per_formula_unit": 0.65}, "without_it_on_the_same_k_points": {"sizes_of_spin_moments_μB": {"Ni": {"from": 0.0, "to": 0.32}}, "net_spin_moment_μB_per_formula_unit": 0.64}, "list_of_orders": [{"order": "parallel spins", "energy_meV_per_magnetic_atom": 0}, {"order": "spins opposed in all of the Ni3–Ni3 pairs at 9.22 Å", "energy_meV_per_magnetic_atom": 1.0}, {"order": "no moments", "energy_meV_per_magnetic_atom": 8.5}]}, "structure": {"cell": {"a": 3.686, "c": 18.436}, "sites": [["Ni", "2a", 0, 0, 0], ["Ni", "2a", 0, 0, 0.3], ["Ni", "4b", 0, 0.5, 0.0992], ["Ni", "4b", 0, 0.5, 0.3991], ["Sb", "2a", 0, 0, 0.498], ["Se", "2a", 0, 0, 0.176], ["Se", "2a", 0, 0, 0.8158]], "relaxed_in": "r²SCAN", "starting_structure": "a calculated one, made by putting other elements into a structure from the Materials Project or the Crystallography Open Database and relaxing it with the learned potential PET-OMat"}, "ground_state": {"method": "r²SCAN", "program": "dft", "energy_above_hull_meV_per_atom": 48}, "notes_on_the_results": {"notes": ["By their coarse meshes of k-points, the list's energies can be several meV off.", "The magnetic order is undecided, since the lowest states are too close to rank with confidence. One of them has opposed spins and no net moment, and the values are for another. DFT often gives a metal weak moments that the real one lacks, so this one's may not be real.", "This is the lowest state found from 11 collinear starts. The list's distances and energies, per magnetic atom, are from rougher runs with fewer k-points, on the structure relaxed from parallel spins. With the full k-points, and relaxed only where that promised a gain, the best other state lies 0.2 meV per magnetic atom higher. The atoms that count as magnetic here are 1/3 of the Ni.", "Its states at the Fermi level have no value with spin–orbit coupling, since the ground state and the further runs with it and without it don't all have the same net moment, which may or may not be the coupling's doing."]}}